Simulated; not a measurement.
{"formula": "Nb2SiS10", "space_group": "P2_12_12", "property": "electric field gradients and quadrupole couplings", "method": {"name": "r²SCAN+rVV10", "program": "dft", "known_error": "In our tests on 74 crystals, none a known magnet or with a U, 83 quadrupole couplings lay typically 10% from the measured ones, but small ones can be far off, and in four salts with nearly degenerate d orbitals Fe's Mössbauer splittings were mostly 1.6 to 3 times too large."}, "notes": ["The gradients are for atoms at rest. Vzz is the tensor's principal value of largest size. A coupling is the size of eQVzz/h, for the isotope's tabulated quadrupole moment Q (Stone, IAEA, INDC(NDS)-0833, 2021). A site's number counts its element's sites in the structure's order.", "The gradients are those of the magnetic state, whose order, uneven filling of the orbitals or slight distortion can give a site a gradient or an asymmetry that the structure's symmetry forbids. Where it makes a site's atoms differ, the largest is given. An NQR line leaves out the hyperfine field of that order, which would split it.", "The remaining notes are on the crystal's structure and ground state.", "r²SCAN+rVV10 can choose the wrong magnetic order, or give one to a crystal that really has none."], "caution": "Some of these results are doubtful; see the notes after them.", "values": {"sites": {"Nb1": {"Vzz_1e21_V_per_m2": -4.13, "asymmetry": 0.27, "Vzz_axis": "towards a neighbouring S", "isotope": "93Nb", "quadrupole_coupling_size_MHz": 31.9, "highest_NQR_line_MHz": 5.29}, "Nb2": {"Vzz_1e21_V_per_m2": -3.17, "asymmetry": 0.56, "Vzz_axis": "at 64° to its shortest bond (to S)", "isotope": "93Nb", "quadrupole_coupling_size_MHz": 24.5, "highest_NQR_line_MHz": 3.97}, "Si": {"Vzz_1e21_V_per_m2": 1.89, "asymmetry": 0.99}, "S1": {"Vzz_1e21_V_per_m2": 3.0, "asymmetry": 0.27, "isotope": "33S", "quadrupole_coupling_size_MHz": 5.03, "highest_NQR_line_MHz": 2.54}, "S2": {"Vzz_1e21_V_per_m2": 19.9, "asymmetry": 0.33, "isotope": "33S", "quadrupole_coupling_size_MHz": 33.4, "highest_NQR_line_MHz": 17.0}, "S3": {"Vzz_1e21_V_per_m2": 20.3, "asymmetry": 0.2, "isotope": "33S", "quadrupole_coupling_size_MHz": 34.0, "highest_NQR_line_MHz": 17.1}, "S4": {"Vzz_1e21_V_per_m2": 23.5, "asymmetry": 0.73, "isotope": "33S", "quadrupole_coupling_size_MHz": 39.4, "highest_NQR_line_MHz": 21.4}, "S5": {"Vzz_1e21_V_per_m2": -11.4, "asymmetry": 0.43, "isotope": "33S", "quadrupole_coupling_size_MHz": 19.1, "highest_NQR_line_MHz": 9.86}, "S6": {"Vzz_1e21_V_per_m2": 19.5, "asymmetry": 0.04, "isotope": "33S", "quadrupole_coupling_size_MHz": 32.8, "highest_NQR_line_MHz": 16.4}, "S7": {"Vzz_1e21_V_per_m2": 18.3, "asymmetry": 0.11, "isotope": "33S", "quadrupole_coupling_size_MHz": 30.7, "highest_NQR_line_MHz": 15.4}, "S8": {"Vzz_1e21_V_per_m2": -11.0, "asymmetry": 0.43, "isotope": "33S", "quadrupole_coupling_size_MHz": 18.4, "highest_NQR_line_MHz": 9.48}, "S9": {"Vzz_1e21_V_per_m2": 18.1, "asymmetry": 0.12, "isotope": "33S", "quadrupole_coupling_size_MHz": 30.4, "highest_NQR_line_MHz": 15.3}, "S10": {"Vzz_1e21_V_per_m2": 19.7, "asymmetry": 0.02, "isotope": "33S", "quadrupole_coupling_size_MHz": 33.0, "highest_NQR_line_MHz": 16.5}}}, "structure": {"cell": {"a": 13.152, "b": 13.803, "c": 7.051}, "sites": [["Nb", "4c", 0.0779, 0.2424, 0.4249], ["Nb", "4c", 0.2016, 0.7488, 0.4278], ["Si", "4c", 0.0587, 0.6539, 0.1054], ["S", "4c", 0.0581, 0.6211, 0.4027], ["S", "4c", 0.0628, 0.818, 0.65], ["S", "4c", 0.066, 0.8805, 0.3854], ["S", "4c", 0.0726, 0.5304, 0.9256], ["S", "4c", 0.071, 0.2618, 0.0671], ["S", "4c", 0.1507, 0.3513, 0.6747], ["S", "4c", 0.1728, 0.1106, 0.5929], ["S", "4c", 0.194, 0.7308, 0.0685], ["S", "4c", 0.2018, 0.3803, 0.4057], ["S", "4c", 0.2255, 0.1368, 0.3234]], "relaxed_in": "r²SCAN+rVV10", "starting_structure": "a guess, made by putting other elements into another crystal's structure, and relaxing or resizing it with learned potentials"}, "ground_state": {"method": "r²SCAN+rVV10", "program": "dft", "energy_above_hull_meV_per_atom": 27, "magnetic_order": "antiferromagnetic"}, "notes_on_the_results": {"notes": ["By Löwdin's projections, Nb1's d orbitals hold 3.93 electrons, and dxy + dx²−y² − (dxz + dyz)/2 − dz² is −0.09, with z along the axis of Vzz; Nb2's d orbitals hold 3.93 electrons, and dxy + dx²−y² − (dxz + dyz)/2 − dz² is −0.07, with z along the axis of Vzz. These counts move charge from anions to cations, so they compare only between sites with like neighbours, and to about 0.03 electron. A positive imbalance makes Vzz more positive, but uneven p orbitals, which aren't counted, often outweigh it.", "Where the asymmetry is near 1, Vzz's sign and axis say little.", "The remaining notes are on the crystal's structure and ground state.", "Where a spin is spread over several atoms, as here, the gap in r²SCAN+rVV10 was typically about half of HSE06's in our tests."]}, "run_times": {"this_property": ["r²SCAN+rVV10 single point with electric field gradients (52 atoms, 32 k-points, spin-polarised): 2.9 min on 16 vCPUs (AMD EPYC).", "r²SCAN+rVV10 single point (52 atoms, 32 k-points, spin-polarised): 3.3 min on 16 vCPUs (AMD EPYC).", "Together these used 98 vCPU-minutes."]}}